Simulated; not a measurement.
{"formula": "In2S3", "space_group": "R-3c", "property": "surface energy and band edges", "of": {"face": "(0 0 0 1)", "termination": "In, with 3 S at 1.10 Å beneath it as cut"}, "method": {"name": "r²SCAN on a slab, with HSE06 for the band edges that are marked so", "program": "dft", "known_error": "In our tests on ten faces, ionisation energies were on average 0.4 eV off in HSE06 and 0.8 in r²SCAN, and up to 1.1 and 1.7 too low (MgO), and seven faces' affinities 0.3 and 0.4 eV off on average, and up to 0.9 and 1.2; the surface energy is untested."}, "notes": ["The cut breaks 15.9 In–S (2.71 Å) bonds per nm², for the two new faces together.", "The slab is bare and stoichiometric. A learned potential (PET-OMat) chose its cut and starting positions, from which r²SCAN relaxed it, with its middle held. A reconstruction may have been missed.", "The remaining notes are on the crystal's structure and ground state.", "The measured crystal that matches it was made under high pressure, and may be only metastable at normal pressure.", "A real form can lie above another if it is made at high pressure or temperature. DFT can also misrank two forms, as r²SCAN puts rutile above anatase, and hcp Co above bcc."], "caution": "Some of these results are doubtful; see the notes after them.", "structure": {"cell": {"a": 6.601, "c": 17.728}, "sites": [["In", "12c", 0, 0, 0.1455], ["S", "18e", 0.2995, 0, 0.25]], "relaxed_in": "r²SCAN", "starting_structure": "a measured one from the Crystallography Open Database", "slab": {"atoms": 40, "thickness_A": 23.6, "surface_cell": {"a": 6.6, "b": 6.6, "gamma": 120.0}}}, "values": {"surface_energy_J_per_m2": 0.24, "ionisation_energy_eV": 6.89, "electron_affinity_eV": 5.89, "ionisation_energy_hse06_eV": 7.24, "electron_affinity_hse06_eV": 5.85, "gap_at_face_eV": 1.01, "tensile_surface_stress_averaged_over_directions_N_per_m": 0.1, "outer_atoms_move_out_from_slab_middle_A": {"In": -1.58}}, "ground_state": {"method": "r²SCAN", "program": "dft", "energy_above_hull_meV_per_atom": 21, "magnetic_order": "none"}, "notes_on_the_results": {"notes": ["Relaxing moves In atoms by up to 1.6 Å, so the values are of a face that has rearranged, and may no longer end as it was cut.", "The remaining notes are on the crystal's structure and ground state.", "The crystal lies 21 meV per atom above another structure of this formula, a measured one (COD 4000813) in space group I4_1/amd.", "At its size, the gap in r²SCAN is typically 20 to 40% too narrow, by our tests, and can be under half the real one."]}, "run_times": {"this_property": ["The learned potential PET-OMat, first guess at the structure, which DFT may not use (10 atoms): 8 s on 4 vCPUs (Intel Xeon).", "The learned potential PET-OMat, screening and relaxations of candidate slabs, 3 runs (at most 128 atoms): from 57 s (1 face) to 6.8 min (13 faces) on 16 vCPUs (AMD EPYC), summing to 8.8 min.", "r²SCAN relaxation in a fixed cell, 6 runs (9 k-points, cell with vacuum): from 40 s (40 atoms, 4 steps) to 2.3 min (40 atoms, 7 steps) on 16 vCPUs (AMD EPYC), summing to 7.0 min.", "r²SCAN single point, 8 runs: from 7 s (10 atoms, 80 k-points) to 42 s (30 atoms, 12 k-points, cell with vacuum) on 4 vCPUs (AMD EPYC), summing to 2.5 min.", "r²SCAN single point, 5 runs (cell with vacuum): from 12 s (30 atoms, 9 k-points) to 38 s (40 atoms, 20 k-points) on 16 vCPUs (AMD EPYC), summing to 1.9 min.", "r²SCAN single point with band energies, 3 runs (cell with vacuum): from 28 s (40 atoms, 16 k-points, bands at 8 k-points) to 70 s (50 atoms, 12 k-points, bands at 16 k-points) on 16 vCPUs (AMD EPYC), summing to 2.6 min.", "r²SCAN single point with band energies, 2 runs (10 atoms, bands at 1 k-point): 6 s (50 k-points) and 7 s (4×4×4 k-mesh) on 4 vCPUs (AMD EPYC).", "HSE06 single point with band energies (10 atoms, 4×4×4 k-mesh, bands at 2 k-points): 41 s on 16 vCPUs (AMD EPYC).", "HSE06 single point, 3 runs (30 atoms, cell with vacuum): from 1.8 min (4 k-points) to 10 min (9 k-points) on 16 vCPUs (AMD EPYC), summing to 16 min.", "Together these used 10 vCPU-hours.", "These runs were for 3 cuts of its faces together."]}}